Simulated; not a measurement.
{"material": "amorphous Ba₀.₆Al₀.₄O₁.₂ on Si", "family": "amorphous insulators on silicon, germanium and other cubic channels", "design": {"channel": "Si", "host": "Ba", "guest": "Al", "share": 0.4, "nitrogen": 0}, "what": "one periodic stack of amorphous Ba₀.₆Al₀.₄O₁.₂ and Si(001), with two interfaces", "formula": "Al20Ba30O76Si88", "method": "A stack is periodic, with two abrupt interfaces on Si(001), and has no native oxide, interlayer, hydrogen or fixed charge. The insulator has just enough extra anions to take the electrons of the faces' cut bonds. The insulator was melted and quenched between the faces by the learned potential PET-MAD, with every mass set to 25 u, under restraints that keep the channel whole, its back bonds free of anions, the anions apart and the film unpolarised. Then r²SCAN relaxed it for up to about eight steps at one k-point, with the channel's inner planes held, and lined up the two sides by the potentials at their atoms. The insulator's edges are medians over 6 cells of the glass alone, which PET-MAD quenched and r²SCAN relaxed. They are from PBE0 with 1/ε∞ of exact exchange, in one snapshot of PET-MAD's zero-point and 300 K vibrations. The channel's edges are HSE06's at r²SCAN's lattice, with the valence edge raised as spin–orbit coupling raises r²SCAN's. The code is our DFT code, but for the channel's lattice and spin–orbit shift and the glass's ε∞, which are VASP's.", "check_against_measurements": {"summary": "This method failed its check, against internal photoemission from one group on 12 channels and photoemission from seven groups on silicon. Between channels, a change in the insulator's conduction edge over the channel's valence edge was 0.68 eV off (root mean square), where 0.5 was allowed and predicting no change gives 0.70. A change of insulator was 0.69 eV off for electrons, against 0.64, and 0.87 for holes, against 0.92. Without silica, both were about twice as far off as predicting no change. Against internal photoemission, the conduction edges of insulators other than silica lay 0.5 eV too low on silicon, on average, and 0.5 eV too high on germanium. Barriers for holes were 0.7 eV too high on average, and Al₂O₃'s and HfO₂'s on silicon 0.9 to 2.3 eV too high. Nine of the alloy channels weren't compared, SiGe among them. The channel's gap, which the barrier for electrons subtracts, is unchecked, as are the density, the permittivity and the bonds.", "properties": {}}, "caveats": ["The potential feels no long-range field, and it sets where the ions near the interface end up, and so the interface's dipole. Melting eight pairs again in r²SCAN moved their mean barriers by up to 0.7 eV, and the standard errors leave that out.", "A stack has a gap if r²SCAN gives it over 0.3 eV at its one k-point. The others are averaged in, and the mean is unsound if they are the majority.", "By our own rule, a cell is partly crystallised if its cations' strongest Bragg peak is over half a perfect crystal's. Glassy ones have 0.15 to 0.4 of it, and some lie between.", "The hybrid's gaps of these glasses can miss those of real films by about 2 eV either way. Silica's is 9.9 eV against a measured 8.9 (Afanas'ev and Stesmans, 2000)."], "this_stack": {"electron_barrier_ev": 1.703, "hole_barrier_ev": 2.537, "r2scan_gap_at_one_k_point_ev": 1.169}, "mean_of_all_stacks": {"electron_barrier_ev": 1.427, "hole_barrier_ev": 2.814, "percent_with_a_gap": 90.0}, "partly_crystallised": false, "strongest_bragg_peak_of_the_cations": 0.236, "mean_atom_of_the_channel_faces": {"bonds_to_insulator_anions": 2.0, "bonds_to_insulator_cations": 0.0, "bonds_along_the_face": 0.0, "share_with_under_four_bonds": 0.0}, "largest_force_left_ev_angstrom": 0.12, "quench_ps": 13.8, "structure_from_learned_potential": {"lattice_angstrom": [[10.88, 0.0, 0.0], [0.0, 10.88, 0.0], [0.0, 0.0, 35.01]], "sites_fractional": [["Si", 0.9808, 0.9803, 0.3906], ["Si", 0.2663, 0.2633, 0.3911], ["Si", 0.0255, 0.5299, 0.3896], ["Si", 0.2442, 0.7295, 0.3898], ["Si", 0.5153, 0.0227, 0.3843], ["Si", 0.7336, 0.2278, 0.3883], ["Si", 0.4655, 0.4815, 0.3908], ["Si", 0.7636, 0.7766, 0.387], ["Si", 0.1239, 0.3746, 0.3525], ["Si", 0.3723, 0.1314, 0.3483], ["Si", 0.1304, 0.8761, 0.3528], ["Si", 0.3734, 0.6214, 0.3484], ["Si", 0.6227, 0.3779, 0.3525], ["Si", 0.8783, 0.1237, 0.3504], ["Si", 0.623, 0.8777, 0.3479], ["Si", 0.875, 0.6279, 0.3507], ["Si", 0.0011, 0.2514, 0.312], ["Si", 0.2493, 0.0002, 0.3115], ["Si", 0.003, 0.753, 0.3118], ["Si", 0.2466, 0.497, 0.3107], ["Si", 0.5017, 0.2542, 0.3107], ["Si", 0.7518, 0.0017, 0.3102], ["Si", 0.4994, 0.7483, 0.3107], ["Si", 0.7495, 0.5003, 0.3123], ["Si", 0.125, 0.125, 0.2719], ["Si", 0.375, 0.375, 0.2719], ["Si", 0.125, 0.625, 0.2719], ["Si", 0.375, 0.875, 0.2719], ["Si", 0.625, 0.125, 0.2719], ["Si", 0.875, 0.375, 0.2719], ["Si", 0.625, 0.625, 0.2719], ["Si", 0.875, 0.875, 0.2719], ["Si", 0.0, 0.0, 0.2331], ["Si", 0.25, 0.25, 0.2331], ["Si", 0.0, 0.5, 0.2331], ["Si", 0.25, 0.75, 0.2331], ["Si", 0.5, 0.0, 0.2331], ["Si", 0.75, 0.25, 0.2331], ["Si", 0.5, 0.5, 0.2331], ["Si", 0.75, 0.75, 0.2331], ["Si", 0.125, 0.375, 0.1942], ["Si", 0.375, 0.125, 0.1942], ["Si", 0.125, 0.875, 0.1942], ["Si", 0.375, 0.625, 0.1942], ["Si", 0.625, 0.375, 0.1942], ["Si", 0.875, 0.125, 0.1942], ["Si", 0.625, 0.875, 0.1942], ["Si", 0.875, 0.625, 0.1942], ["Si", 0.0, 0.25, 0.1554], ["Si", 0.25, 0.0, 0.1554], ["Si", 0.0, 0.75, 0.1554], ["Si", 0.25, 0.5, 0.1554], ["Si", 0.5, 0.25, 0.1554], ["Si", 0.75, 0.0, 0.1554], ["Si", 0.5, 0.75, 0.1554], ["Si", 0.75, 0.5, 0.1554], ["Si", 0.125, 0.125, 0.1165], ["Si", 0.375, 0.375, 0.1165], ["Si", 0.125, 0.625, 0.1165], ["Si", 0.375, 0.875, 0.1165], ["Si", 0.625, 0.125, 0.1165], ["Si", 0.875, 0.375, 0.1165], ["Si", 0.625, 0.625, 0.1165], ["Si", 0.875, 0.875, 0.1165], ["Si", 0.0029, 0.9955, 0.0765], ["Si", 0.2525, 0.2477, 0.0775], ["Si", 0.0003, 0.498, 0.0775], ["Si", 0.2514, 0.7507, 0.0768], ["Si", 0.5063, 0.9966, 0.0779], ["Si", 0.7446, 0.2533, 0.0787], ["Si", 0.5017, 0.4997, 0.0759], ["Si", 0.7552, 0.7468, 0.0758], ["Si", 0.1237, 0.3682, 0.0391], ["Si", 0.3819, 0.1228, 0.0401], ["Si", 0.125, 0.8689, 0.0355], ["Si", 0.3819, 0.6305, 0.037], ["Si", 0.6247, 0.3724, 0.0361], ["Si", 0.8705, 0.1266, 0.0425], ["Si", 0.6349, 0.8773, 0.0368], ["Si", 0.8804, 0.6205, 0.0361], ["Si", 0.9729, 0.2606, 0.0026], ["Si", 0.2741, 0.9836, 0.002], ["Si", 0.0281, 0.7177, 0.9946], ["Si", 0.2355, 0.5119, 0.0039], ["Si", 0.5185, 0.2247, 0.9978], ["Si", 0.7431, 0.0259, 0.9992], ["Si", 0.492, 0.7794, 0.9968], ["Si", 0.7705, 0.4757, 0.9978], ["Al", 0.8016, 0.599, 0.8379], ["Al", 0.6252, 0.9759, 0.7264], ["O", 0.0074, 0.297, 0.6397], ["O", 0.916, 0.0546, 0.6167], ["O", 0.977, 0.7541, 0.954], ["O", 0.7064, 0.005, 0.4863], ["O", 0.9947, 0.2616, 0.846], ["O", 0.3264, 0.1693, 0.7106], ["O", 0.3812, 0.8825, 0.9875], ["O", 0.8439, 0.9312, 0.5511], ["Ba", 0.6772, 0.6669, 0.7283], ["Ba", 0.3553, 0.6385, 0.9205], ["O", 0.1667, 0.0894, 0.6262], ["Ba", 0.2615, 0.4469, 0.8322], ["O", 0.0368, 0.5183, 0.5976], ["O", 0.4243, 0.005, 0.5042], ["Ba", 0.9692, 0.3858, 0.9096], ["O", 0.2996, 0.4507, 0.9669], ["O", 0.3253, 0.0629, 0.8912], ["O", 0.7799, 0.9245, 0.7323], ["Ba", 0.0008, 0.2437, 0.4642], ["Al", 0.743, 0.0496, 0.5321], ["O", 0.0539, 0.029, 0.9076], ["O", 0.01, 0.0922, 0.6933], ["O", 0.1113, 0.5436, 0.7632], ["O", 0.7461, 0.6884, 0.6548], ["O", 0.0816, 0.6937, 0.4882], ["Ba", 0.1129, 0.7164, 0.5642], ["O", 0.2967, 0.66, 0.8532], ["O", 0.4073, 0.6656, 0.5266], ["O", 0.1384, 0.6245, 0.3999], ["Al", 0.9451, 0.0518, 0.5667], ["O", 0.4458, 0.2297, 0.8257], ["O", 0.7768, 0.2724, 0.4303], ["O", 0.4879, 0.8745, 0.574], ["O", 0.8118, 0.9902, 0.959], ["O", 0.0805, 0.1927, 0.7699], ["Al", 0.4331, 0.7197, 0.5737], ["O", 0.841, 0.5365, 0.7938], ["O", 0.3971, 0.4268, 0.8956], ["Ba", 0.3293, 0.6437, 0.6672], ["Ba", 0.3874, 0.0471, 0.6505], ["O", 0.4599, 0.9854, 0.4251], ["O", 0.8295, 0.1649, 0.9], ["O", 0.9741, 0.4964, 0.4323], ["O", 0.5446, 0.6422, 0.6027], ["Ba", 0.5237, 0.8058, 0.4729], ["O", 0.0686, 0.4333, 0.5017], ["O", 0.2183, 0.2041, 0.4303], ["Al", 0.0944, 0.7026, 0.7479], ["O", 0.995, 0.189, 0.9627], ["O", 0.9347, 0.6706, 0.7325], ["O", 0.6037, 0.1047, 0.7603], ["Ba", 0.7283, 0.5073, 0.4412], ["O", 0.4609, 0.2519, 0.9548], ["Ba", 0.8598, 0.1795, 0.7477], ["Ba", 0.7774, 0.7121, 0.9211], ["O", 0.8762, 0.8723, 0.3972], ["Ba", 0.5496, 0.1609, 0.4683], ["Al", 0.1202, 0.3885, 0.6144], ["Al", 0.1994, 0.1362, 0.5789], ["O", 0.2142, 0.0734, 0.8233], ["O", 0.3063, 0.7648, 0.43], ["Al", 0.6379, 0.5718, 0.6379], ["O", 0.1645, 0.7655, 0.7073], ["O", 0.7115, 0.1844, 0.8302], ["O", 0.7275, 0.4492, 0.619], ["Al", 0.0265, 0.1351, 0.6455], ["Ba", 0.2405, 0.9761, 0.4595], ["O", 0.6261, 0.1192, 0.9858], ["Ba", 0.6214, 0.3477, 0.8864], ["Ba", 0.5109, 0.2869, 0.7098], ["O", 0.8824, 0.3747, 0.9886], ["O", 0.1806, 0.2972, 0.5778], ["Ba", 0.4092, 0.3754, 0.5945], ["O", 0.7823, 0.494, 0.8756], ["O", 0.0151, 0.0162, 0.434], ["Ba", 0.4728, 0.7831, 0.8102], ["Al", 0.946, 0.5215, 0.7577], ["O", 0.5513, 0.5363, 0.6797], ["Ba", 0.8807, 0.4185, 0.5553], ["Al", 0.4639, 0.0184, 0.5522], ["Ba", 0.9417, 0.8689, 0.6841], ["O", 0.3685, 0.3703, 0.4035], ["O", 0.6233, 0.1254, 0.3962], ["Al", 0.0704, 0.1475, 0.817], ["O", 0.8467, 0.5787, 0.4985], ["O", 0.938, 0.0472, 0.8237], ["Al", 0.8591, 0.1625, 0.8504], ["O", 0.9136, 0.705, 0.8566], ["O", 0.9107, 0.4028, 0.726], ["Ba", 0.1094, 0.8292, 0.8574], ["O", 0.2345, 0.4368, 0.6465], ["O", 0.6188, 0.0324, 0.6786], ["O", 0.4993, 0.5412, 0.4316], ["O", 0.1399, 0.6152, 0.9857], ["Ba", 0.8533, 0.8449, 0.7965], ["O", 0.6129, 0.0887, 0.5591], ["O", 0.7138, 0.7388, 0.4287], ["O", 0.0958, 0.0507, 0.5496], ["Ba", 0.8834, 0.8404, 0.4771], ["Al", 0.5728, 0.1312, 0.8092], ["Ba", 0.2145, 0.0012, 0.7459], ["Al", 0.9967, 0.5588, 0.4814], ["Ba", 0.6852, 0.8687, 0.613], ["O", 0.5305, 0.8495, 0.74], ["Al", 0.3593, 0.0996, 0.8432], ["O", 0.4996, 0.2483, 0.641], ["O", 0.4932, 0.0048, 0.8333], ["Ba", 0.2859, 0.5543, 0.4754], ["Ba", 0.714, 0.2102, 0.6252], ["Ba", 0.5105, 0.0039, 0.9266], ["Ba", 0.1488, 0.3195, 0.7114], ["Al", 0.9225, 0.0799, 0.9321], ["O", 0.5432, 0.7604, 0.9535], ["O", 0.2417, 0.0537, 0.9635], ["O", 0.3579, 0.1141, 0.5748], ["O", 0.2025, 0.2676, 0.9165], ["Al", 0.1922, 0.1058, 0.9188], ["O", 0.094, 0.8145, 0.7838], ["O", 0.7203, 0.5161, 0.9571], ["O", 0.297, 0.7149, 0.6005], ["Al", 0.3363, 0.3382, 0.9326], ["O", 0.671, 0.6959, 0.8284], ["O", 0.8548, 0.1683, 0.5421], ["Ba", 0.9157, 0.521, 0.6627]]}, "structure_after_r2scan": {"lattice_angstrom": [[10.88, 0.0, 0.0], [0.0, 10.88, 0.0], [0.0, 0.0, 35.01]], "sites_fractional": [["Si", 0.9777, 0.9801, 0.3897], ["Si", 0.2643, 0.2637, 0.3903], ["Si", 0.0231, 0.5296, 0.3891], ["Si", 0.2411, 0.7297, 0.3897], ["Si", 0.5127, 0.0208, 0.3833], ["Si", 0.7296, 0.227, 0.3874], ["Si", 0.4637, 0.4815, 0.3908], ["Si", 0.7616, 0.7756, 0.3862], ["Si", 0.1215, 0.3747, 0.3522], ["Si", 0.3699, 0.1307, 0.348], ["Si", 0.1285, 0.8766, 0.3527], ["Si", 0.372, 0.6222, 0.3488], ["Si", 0.6204, 0.3786, 0.3522], ["Si", 0.8761, 0.1245, 0.3501], ["Si", 0.621, 0.8762, 0.3474], ["Si", 0.8738, 0.628, 0.3503], ["Si", 0.0001, 0.2507, 0.3116], ["Si", 0.2482, 0.9993, 0.3111], ["Si", 0.0025, 0.7527, 0.3116], ["Si", 0.2463, 0.497, 0.3107], ["Si", 0.5005, 0.2533, 0.3106], ["Si", 0.7509, 0.0008, 0.3101], ["Si", 0.4982, 0.7469, 0.3104], ["Si", 0.7489, 0.4996, 0.312], ["Si", 0.125, 0.125, 0.2719], ["Si", 0.375, 0.375, 0.2719], ["Si", 0.125, 0.625, 0.2719], ["Si", 0.375, 0.875, 0.2719], ["Si", 0.625, 0.125, 0.2719], ["Si", 0.875, 0.375, 0.2719], ["Si", 0.625, 0.625, 0.2719], ["Si", 0.875, 0.875, 0.2719], ["Si", 0.0, 0.0, 0.2331], ["Si", 0.25, 0.25, 0.2331], ["Si", 0.0, 0.5, 0.2331], ["Si", 0.25, 0.75, 0.2331], ["Si", 0.5, 0.0, 0.2331], ["Si", 0.75, 0.25, 0.2331], ["Si", 0.5, 0.5, 0.2331], ["Si", 0.75, 0.75, 0.2331], ["Si", 0.125, 0.375, 0.1942], ["Si", 0.375, 0.125, 0.1942], ["Si", 0.125, 0.875, 0.1942], ["Si", 0.375, 0.625, 0.1942], ["Si", 0.625, 0.375, 0.1942], ["Si", 0.875, 0.125, 0.1942], ["Si", 0.625, 0.875, 0.1942], ["Si", 0.875, 0.625, 0.1942], ["Si", 0.0, 0.25, 0.1554], ["Si", 0.25, 0.0, 0.1554], ["Si", 0.0, 0.75, 0.1554], ["Si", 0.25, 0.5, 0.1554], ["Si", 0.5, 0.25, 0.1554], ["Si", 0.75, 0.0, 0.1554], ["Si", 0.5, 0.75, 0.1554], ["Si", 0.75, 0.5, 0.1554], ["Si", 0.125, 0.125, 0.1165], ["Si", 0.375, 0.375, 0.1165], ["Si", 0.125, 0.625, 0.1165], ["Si", 0.375, 0.875, 0.1165], ["Si", 0.625, 0.125, 0.1165], ["Si", 0.875, 0.375, 0.1165], ["Si", 0.625, 0.625, 0.1165], ["Si", 0.875, 0.875, 0.1165], ["Si", 0.0025, 0.9959, 0.0771], ["Si", 0.252, 0.2484, 0.0779], ["Si", 0.9988, 0.499, 0.0775], ["Si", 0.251, 0.751, 0.0769], ["Si", 0.5058, 0.9974, 0.0782], ["Si", 0.7442, 0.2531, 0.079], ["Si", 0.5011, 0.5001, 0.0763], ["Si", 0.7549, 0.7471, 0.0759], ["Si", 0.123, 0.3687, 0.0396], ["Si", 0.3806, 0.1233, 0.0407], ["Si", 0.1233, 0.8701, 0.0359], ["Si", 0.3813, 0.6297, 0.0373], ["Si", 0.6235, 0.3728, 0.0367], ["Si", 0.8711, 0.1271, 0.0431], ["Si", 0.6344, 0.8783, 0.0372], ["Si", 0.8784, 0.6215, 0.0357], ["Si", 0.9722, 0.2627, 0.0034], ["Si", 0.2729, 0.9842, 0.0031], ["Si", 0.0275, 0.7199, 0.9952], ["Si", 0.2334, 0.5129, 0.0045], ["Si", 0.5177, 0.2248, 0.999], ["Si", 0.7422, 0.0284, 1.0], ["Si", 0.4895, 0.7801, 0.9981], ["Si", 0.7685, 0.4743, 0.9982], ["Al", 0.7956, 0.5965, 0.8379], ["Al", 0.6181, 0.9729, 0.7279], ["O", 0.0003, 0.2969, 0.6356], ["O", 0.9107, 0.0512, 0.614], ["O", 0.9795, 0.7575, 0.954], ["O", 0.6989, 0.9963, 0.4852], ["O", 0.9957, 0.2585, 0.8448], ["O", 0.3219, 0.1577, 0.7108], ["O", 0.3783, 0.8821, 0.9882], ["O", 0.8423, 0.9276, 0.5491], ["Ba", 0.6765, 0.6655, 0.73], ["Ba", 0.3532, 0.641, 0.9222], ["O", 0.1615, 0.0937, 0.6262], ["Ba", 0.2654, 0.4372, 0.8354], ["O", 0.0374, 0.519, 0.5966], ["O", 0.4218, 0.0026, 0.5029], ["Ba", 0.9701, 0.3835, 0.909], ["O", 0.2933, 0.451, 0.9668], ["O", 0.3248, 0.0597, 0.8931], ["O", 0.7711, 0.9149, 0.732], ["Ba", 0.9958, 0.2429, 0.4623], ["Al", 0.7394, 0.0447, 0.5303], ["O", 0.0539, 0.0291, 0.9087], ["O", 0.9915, 0.0989, 0.6907], ["O", 0.115, 0.5424, 0.7621], ["O", 0.7419, 0.6845, 0.654], ["O", 0.074, 0.69, 0.4871], ["Ba", 0.129, 0.7075, 0.5623], ["O", 0.2904, 0.6586, 0.8552], ["O", 0.3656, 0.6533, 0.5348], ["O", 0.1365, 0.6231, 0.3998], ["Al", 0.9431, 0.0499, 0.5642], ["O", 0.4442, 0.2248, 0.8275], ["O", 0.7714, 0.2698, 0.4299], ["O", 0.4985, 0.8628, 0.5687], ["O", 0.8108, 0.9929, 0.9597], ["O", 0.0766, 0.1734, 0.7691], ["Al", 0.4226, 0.7204, 0.5778], ["O", 0.8523, 0.5375, 0.7953], ["O", 0.3997, 0.4269, 0.8968], ["Ba", 0.3258, 0.6419, 0.6705], ["Ba", 0.38, 0.035, 0.6499], ["O", 0.4581, 0.9823, 0.4242], ["O", 0.8339, 0.1696, 0.9013], ["O", 0.9704, 0.4948, 0.4317], ["O", 0.5293, 0.6339, 0.6059], ["Ba", 0.5201, 0.8052, 0.4718], ["O", 0.0646, 0.4304, 0.5013], ["O", 0.2157, 0.2048, 0.4296], ["Al", 0.0919, 0.702, 0.7485], ["O", 0.9974, 0.1905, 0.9637], ["O", 0.9351, 0.6652, 0.7314], ["O", 0.6016, 0.0975, 0.7632], ["Ba", 0.7251, 0.5042, 0.4401], ["O", 0.4588, 0.2529, 0.9562], ["Ba", 0.8547, 0.1759, 0.7478], ["Ba", 0.7768, 0.7099, 0.9237], ["O", 0.8727, 0.8728, 0.3966], ["Ba", 0.548, 0.158, 0.4671], ["Al", 0.1196, 0.388, 0.6132], ["Al", 0.1993, 0.1348, 0.5787], ["O", 0.2143, 0.0693, 0.825], ["O", 0.3012, 0.7649, 0.4303], ["Al", 0.6316, 0.5669, 0.6397], ["O", 0.1649, 0.7721, 0.7096], ["O", 0.7112, 0.1794, 0.8324], ["O", 0.7184, 0.444, 0.6197], ["Al", 0.0172, 0.1355, 0.643], ["Ba", 0.2363, 0.9778, 0.4589], ["O", 0.6265, 0.1221, 0.9861], ["Ba", 0.6237, 0.3445, 0.8905], ["Ba", 0.5102, 0.2727, 0.7092], ["O", 0.8822, 0.3756, 0.9886], ["O", 0.1875, 0.2974, 0.5774], ["Ba", 0.4086, 0.3807, 0.5965], ["O", 0.7813, 0.4927, 0.876], ["O", 0.0123, 0.0156, 0.4333], ["Ba", 0.463, 0.7769, 0.8107], ["Al", 0.9499, 0.5177, 0.7576], ["O", 0.55, 0.5307, 0.6823], ["Ba", 0.8797, 0.4134, 0.5557], ["Al", 0.4634, 0.0113, 0.5508], ["Ba", 0.9399, 0.8701, 0.6853], ["O", 0.3676, 0.3692, 0.4027], ["O", 0.6202, 0.1238, 0.3951], ["Al", 0.0691, 0.1392, 0.8171], ["O", 0.8394, 0.5708, 0.4984], ["O", 0.9381, 0.0404, 0.8268], ["Al", 0.8605, 0.1605, 0.8516], ["O", 0.8935, 0.7137, 0.8584], ["O", 0.9115, 0.3981, 0.7265], ["Ba", 0.099, 0.8296, 0.8594], ["O", 0.2289, 0.4371, 0.6469], ["O", 0.6118, 0.0438, 0.6821], ["O", 0.4958, 0.5401, 0.4322], ["O", 0.1387, 0.6168, 0.9864], ["Ba", 0.8467, 0.8442, 0.7973], ["O", 0.611, 0.0846, 0.5581], ["O", 0.7115, 0.7369, 0.428], ["O", 0.0946, 0.0538, 0.5485], ["Ba", 0.8822, 0.8381, 0.4759], ["Al", 0.5724, 0.1266, 0.8119], ["Ba", 0.2276, 0.9892, 0.7495], ["Al", 0.9898, 0.5546, 0.4812], ["Ba", 0.6904, 0.8593, 0.6094], ["O", 0.5194, 0.8477, 0.7399], ["Al", 0.359, 0.0944, 0.8453], ["O", 0.4912, 0.241, 0.6402], ["O", 0.4928, 0.9992, 0.8358], ["Ba", 0.2755, 0.5522, 0.4753], ["Ba", 0.7054, 0.2036, 0.6255], ["Ba", 0.5092, 0.0002, 0.9285], ["Ba", 0.1438, 0.3052, 0.7101], ["Al", 0.9239, 0.0813, 0.9335], ["O", 0.5407, 0.7602, 0.9546], ["O", 0.2399, 0.0554, 0.9647], ["O", 0.3548, 0.0981, 0.575], ["O", 0.2037, 0.2679, 0.9156], ["Al", 0.1916, 0.1062, 0.9198], ["O", 0.0841, 0.8117, 0.7851], ["O", 0.715, 0.5105, 0.9574], ["O", 0.2973, 0.7487, 0.6083], ["Al", 0.3358, 0.3386, 0.9334], ["O", 0.6608, 0.681, 0.8227], ["O", 0.8517, 0.1638, 0.5388], ["Ba", 0.9122, 0.5163, 0.6621]]}, "definitions": "The barrier for holes is the channel's valence edge less the insulator's, and that for electrons is the insulator's conduction edge less the channel's. By our own rule, the glass's valence edge passes over one filled level for every 20 anions, which in oxides usually puts it 0.2 to 0.7 eV under the highest, and with nitrogen can put it further. Its conduction edge passes over up to as many empty levels that are spread over fewer than ten atoms.", "run_times": ["r²SCAN and HSE06 on the channel's crystal in our DFT code (8 atoms): 26 s on 16 vCPUs (Intel Xeon).", "melt, quench and vibrations of the glass with PET-MAD, 6 runs (99 atoms): 1,309 to 2,111 s each on 4 vCPUs (AMD EPYC).", "r²SCAN relaxation of the glass in our DFT code, 6 runs (99 atoms): 98 to 584 s each on 16 vCPUs (AMD EPYC).", "levels of the glass in our DFT code, once with HSE06 and twice with dielectric-dependent PBE0, 6 runs (99 atoms): 202 to 371 s each on 16 vCPUs (AMD EPYC).", "melt and quench of the insulator on the channel with PET-MAD, 10 runs (214 atoms): 569 to 1,355 s each on 16 vCPUs (AMD EPYC, Intel Xeon).", "r²SCAN relaxation of the stack in our DFT code, 10 runs (214 atoms): 150 to 335 s each on 16 vCPUs (AMD EPYC, Intel Xeon)."]}